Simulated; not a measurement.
{"material": "amorphous Si₈₉Y₁₁ oxide", "nominal_atomic_percent": {"O": 66.04, "Si": 30.22, "Y": 3.74}, "how_its_cells_were_made": "The learned potential PET-MAD-S 1.6 cooled 6 melts of about 101 atoms (starting temperature 4200 to 4500 K) at 92 to 99 K/ps, with its pressure corrected to DFT's, to 45% of their starting temperature, and then to 300 K in a few ps. VASP, in r²SCAN+rVV10 without spin, then relaxed each glass's atoms and volume at 0 K. Springs kept the hot anions from pairing. So fast a quench leaves more disorder than a real glass has, and the composition may really crystallise or unmix.", "cell": "Number 2 of 6. One cell's values scatter about the glass's.", "atoms_in_the_cell": {"O": 66, "Si": 30, "Y": 4}, "structure": {"method": "A learned potential's quench, last relaxed in r²SCAN+rVV10 by our DFT code.", "cubic_cell_side_angstrom": 11.411, "positions_angstrom": {"O": [[5.06, 0.01, 10.85], [10.92, 9.34, 5.7], [2.69, 9.42, 4.9], [0.6, 1.54, 0.82], [11.21, 4.33, 11.12], [6.66, 10.55, 8.88], [2.47, 0.15, 10.77], [1.55, 9.99, 7.18], [10.04, 8.91, 3.22], [7.9, 2.37, 7.15], [8.38, 9.67, 5.03], [3.65, 7.12, 9.42], [0.24, 6.14, 1.48], [8.35, 3.85, 9.18], [1.87, 2.77, 10.29], [5.21, 5.73, 4.61], [0.8, 5.09, 5.74], [6.91, 5.43, 11.24], [4.0, 10.88, 6.68], [1.13, 2.05, 3.4], [6.72, 1.7, 9.52], [10.57, 4.32, 7.76], [5.1, 6.24, 7.24], [9.7, 10.7, 1.32], [7.12, 2.5, 4.62], [10.63, 11.11, 7.58], [9.14, 5.5, 1.25], [5.08, 8.09, 0.65], [8.52, 8.64, 8.48], [6.57, 7.96, 4.22], [0.91, 7.62, 9.63], [0.63, 10.65, 2.67], [1.24, 7.82, 3.2], [8.54, 8.73, 11.34], [0.32, 0.85, 9.63], [2.58, 6.89, 5.24], [10.8, 3.66, 2.16], [1.97, 6.11, 7.78], [3.72, 8.43, 7.22], [2.41, 7.68, 0.87], [0.09, 2.6, 5.88], [7.62, 11.27, 11.22], [3.91, 0.89, 4.5], [7.53, 3.56, 1.81], [9.54, 7.25, 5.25], [9.81, 4.52, 5.23], [6.73, 6.13, 2.28], [5.88, 3.88, 6.49], [3.81, 8.06, 3.02], [2.13, 5.35, 10.38], [9.93, 10.47, 10.1], [1.8, 3.8, 1.26], [5.93, 8.07, 8.91], [11.35, 8.69, 1.01], [10.03, 1.49, 3.96], [3.38, 4.61, 6.11], [3.54, 1.15, 1.49], [3.52, 10.07, 1.31], [5.83, 10.52, 4.74], [5.74, 1.21, 6.45], [9.55, 6.15, 9.52], [6.53, 8.98, 6.68], [0.68, 0.24, 5.32], [8.46, 5.68, 7.15], [7.73, 5.54, 4.52], [9.25, 1.37, 9.12]], "Si": [[3.74, 0.05, 0.37], [4.93, 5.09, 6.09], [11.06, 4.1, 6.23], [3.76, 8.44, 1.41], [1.45, 4.11, 11.08], [4.88, 0.22, 5.54], [10.37, 0.26, 9.08], [10.63, 4.95, 1.1], [2.09, 6.6, 9.34], [6.81, 9.3, 5.13], [1.34, 1.31, 10.77], [0.04, 1.57, 4.62], [0.76, 2.73, 1.93], [6.48, 0.2, 10.1], [6.65, 2.5, 6.12], [8.88, 10.31, 11.4], [7.05, 9.12, 8.2], [0.23, 10.56, 6.44], [4.58, 7.45, 8.16], [6.49, 6.39, 3.86], [7.51, 5.03, 1.25], [9.23, 5.01, 8.46], [10.82, 9.83, 2.12], [9.72, 8.8, 4.78], [0.97, 7.57, 1.61], [2.58, 8.0, 4.09], [8.01, 2.34, 8.75], [2.19, 5.69, 6.25], [2.99, 9.67, 6.53], [8.88, 5.84, 5.61]], "Y": [[8.71, 3.13, 3.51], [2.58, 0.11, 3.11], [10.23, 8.1, 9.8], [6.72, 7.47, 10.99]]}}, "density": {"method": "The volume that VASP's r²SCAN+rVV10 gave after the learned potential's quench.", "known_error": "It was 4% from the measured density (root mean square) in 45 oxide glasses and dense films.", "g_per_cm3": 2.52}, "thermal_conductivity": {"method": "Calculated by the harmonic theory of Allen and Feldman, in r²SCAN+rVV10 without spin, by our plane-wave PAW DFT code. That relaxed the cell's atoms again at its volume, to 0.003 eV/Å, and found its force constants by perturbation theory, at 500 eV and Γ. They were interpolated to 4×4×4 wavevectors, with the long-ranged forces of the Born charges. A mode's diffusivity sums its couplings to the others by the heat flux, and we gave that sum's delta function a Gaussian's standard deviation of 1.5 meV, which is four spacings of the lower half of the modes. The modes have Bose–Einstein statistics, and the structure is frozen at every temperature. Anharmonicity, the long free paths of sound waves, any electrons' heat and a film's interfaces are left out.", "known_error": "It usually reads low, and it failed its check on films. For about 55 bulk oxide glasses at room temperature, it gave a median 0.8 of the measured value, and 0.65 to 1.1 for eight in ten. About a quarter of those were measured as diffusivities, which we multiplied by our own heat capacities. For 19 oxide and nitride films the median was 0.8 too, but that range was 0.5 to 1.6, and it predicted the changes between one laboratory's films no better than assuming none. In–Zn and In–Ga–Zn oxides read 0.45 to 0.75, and no oxide of Hf or Zr could be checked. Other temperatures are nearly unchecked, and the cold values can be much lower still, as Si₃N₄'s was at 100 K.", "at_300_k_w_per_m_k": 0.825, "along_x_y_and_z_at_300_k_w_per_m_k": [0.85, 0.891, 0.734], "by_temperature_w_per_m_k": {"100 K": 0.432, "150 K": 0.583, "200 K": 0.688, "250 K": 0.765, "300 K": 0.825, "400 K": 0.909, "500 K": 0.963, "600 K": 1.0}}, "dielectric_response": {"method": "Perturbation theory in r²SCAN+rVV10 by our DFT code, on a shifted 2×2×2 mesh, with the ions' part from the harmonic modes at Γ. One soft mode can dominate that part in a cell.", "known_error": "These weren't themselves checked against measurements. In 356 oxide cells both constants were a median 2% above those of a method in VASP, whose static constant erred by about 25% against measured oxides. That one was 1.6 to 1.8 times too high for five of nine films with much La or Zr, and only 0.4 to 0.6 of the four highest measured constants, those of Nb₂O₅, SrTa₂O₆, LaLuO₃ and a bismuth borate.", "electronic_dielectric_constant": 2.3, "static_dielectric_constant": 4.88, "mean_born_charges_e": {"O": -1.68, "Si": 3.23, "Y": 3.45}}, "run_times": ["r²SCAN+rVV10 relaxation, perturbation theory with a field and Allen–Feldman sums in our DFT code (100 atoms): 493 s on 16 vCPUs (AMD EPYC)."]}